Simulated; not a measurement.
{"material": "amorphous Al₅₉Mg₄₁ oxide", "family": "silicate glasses and oxynitrides", "design": {"base": "Al", "second": "Mg", "second_percent": 41, "third": null, "third_percent": 0, "fourth": null, "fourth_percent": 0, "nitrogen": 0}, "nominal_atomic_percent": {"Al": 25.71, "Mg": 17.86, "O": 56.43}, "method": "The learned potential PET-MAD-S 1.6 cooled 6 melts of about 101 atoms (starting temperature 3000 to 3400 K) at 66 to 75 K/ps, with its pressure corrected to DFT's, to 45% of their starting temperature, and then to 300 K in a few ps. r²SCAN+rVV10 then relaxed each glass's atoms and volume at 0 K. Springs kept the hot anions from pairing. So fast a quench leaves more disorder than a real glass has, and the composition may really crystallise or unmix. VASP then calculated the cells in r²SCAN+rVV10 at one k-point, without spin. A cell counts as relaxed if no force is over 0.15 eV/Å. A learned potential proposes how the ions follow a strain or a field, and directions in which it slides are pinned. That can leave one cell's modulus a fifth too high. The moduli are Voigt's averages, an upper bound. Neighbours are counted within 1.32 times the cation's usual distance to its three nearest anions, and their means are over the cations. The mean bond length averages each kind of bond's median. The formation energy is from the elements' crystals and molecules, whose runs had their own cutoff and k-meshes, with no correction. The electrons' responses are plain r²SCAN's. The spectrum is of independent electrons on a finer mesh, with the empty bands raised by HSE06's shift. Tauc's line is fitted where α is 30,000 to 200,000 per cm, and no gap is given where it ends well below the cells' lowest transitions. The index is at 633 nm, from ε∞ in a finite field, with that spectrum's dispersion.", "check_against_measurements": {"summary": "Against measurements on dense films and bulk glasses of oxides and oxynitrides, this method's mean error, and its root-mean-square error in a change, were: density 1% low and 5% (45 cases); Young's modulus 18% low and 21% (29 cases); index 1% high and 3% (34 cases); dielectric constant κ 3% low and 37% (76 cases); Tauc gap 13% low and 23% (31 cases, and 1 with no value). Over amorphous materials of all sorts, they were 1% high and 2% for 50 bond lengths, and 1% high and 13% for 53 coordination numbers. No formation energy or thermal conductivity was compared.", "properties": {"density": {"bar": "met", "least_change_taken_as_resolved": "12%"}, "Young's modulus": {"bar": "missed, with an error in a change of 21% (23% among films), against a bar of 11% and 64% for predicting no change", "least_change_taken_as_resolved": "26%"}, "refractive index": {"bar": "missed, with an error in a change of 4.1% among films, against a bar of 3.5% and 19% for predicting no change", "least_change_taken_as_resolved": "7%"}, "dielectric constant κ": {"bar": "missed, with an error in a change of 37% (45% among films), against a bar of 15% and 90% for predicting no change", "least_change_taken_as_resolved": "57%"}, "Tauc gap": {"bar": "missed, with an error in a change of 23%, against a bar of 9% and 39% for predicting no change", "least_change_taken_as_resolved": "26%"}, "mean bond length": {"bar": "missed, with an error in a change of 2.7% among films, against a bar of 2% and 22% for predicting no change", "least_change_taken_as_resolved": "4%"}, "mean coordination number": {"bar": "missed, with an error in a change of 13% (15% among films), against a bar of 10% and 69% for predicting no change", "least_change_taken_as_resolved": "17%"}}}, "density_g_per_cm3": {"mean": 3.01, "standard_error": 0.019, "cells": 6}, "youngs_modulus_gpa": {"mean": 143.207, "standard_error": 2.526, "cells": 6}, "refractive_index": {"mean": 1.665, "standard_error": 0.002, "cells": 4}, "static_dielectric_constant": {"mean": 9.551, "standard_error": 0.388, "cells": 4}, "tauc_gap_ev": {"mean": 4.986, "standard_error": 0.044, "cells": 4}, "mean_coordination": {"mean": 4.561, "standard_error": 0.025, "cells": 6}, "mean_bond_length_angstrom": {"mean": 1.895, "standard_error": 0.004, "cells": 6}, "formation_energy_ev_per_atom": {"mean": -3.123, "standard_error": 0.002, "cells": 6}, "reuss_lower_bound_on_youngs_modulus_gpa": 135.374, "neighbours": {"Al": {"O": {"number": 4.327, "median_distance_angstrom": 1.784}}, "Mg": {"O": {"number": 4.898, "median_distance_angstrom": 2.037}}, "O": {"Al": {"number": 1.974, "median_distance_angstrom": 1.784}, "Mg": {"number": 1.547, "median_distance_angstrom": 2.037}}}, "spectrum": {"note": "Near and below the gap it includes the defect states that so fast a quench leaves.", "photon_energy_ev": [4.0, 4.5, 5.0, 5.5, 6.0, 6.5, 7.0, 7.5, 8.0], "epsilon_2": [0.0, 0.0, 0.007, 0.078, 0.16, 0.288, 0.6, 0.768, 0.96]}, "notes_on_the_results": {"remarks": ["HSE06's highest filled and lowest empty levels at Γ, which may be a defect's, lie 4.82, 5.10, 5.02, 5.07 eV apart in the cells. It puts the six levels on each side of the gap 1.10 eV further apart, on average, than r²SCAN does.", "Tauc's line is fitted to the cells' mean r²SCAN spectrum of independent electrons, raised by that much, where α is 30,000 to 200,000 cm⁻¹. α first reaches 10,000 cm⁻¹ at 5.45 eV and 100,000 cm⁻¹ at 6.90 eV.", "The cells' own indices are 1.667, 1.667, 1.667, 1.658, and those cells' mean density is 3.037 g/cm³."]}, "run_times": ["melt and quench on the learned potential PET-MAD-S 1.6 (with VASP's single points, to correct its pressure), 6 runs (101 atoms): 5,488 to 11,635 s each on 4 vCPUs (AMD EPYC).", "r²SCAN+rVV10 relaxation in VASP, 6 runs (101 atoms): 235 to 512 s each on 16 vCPUs (AMD EPYC, Intel Xeon).", "r²SCAN response to a field in VASP, 4 runs (101 atoms): 535 to 1,122 s each on 16 vCPUs (AMD EPYC).", "r²SCAN+rVV10 force constants in VASP, 4 runs (101 atoms): 511 to 988 s each on 16 vCPUs (AMD EPYC, Intel Xeon).", "r²SCAN+rVV10 elastic constants in VASP, 6 runs (101 atoms): 589 to 1,184 s each on 16 vCPUs (AMD EPYC, Intel Xeon).", "HSE06 levels in VASP, 4 runs (101 atoms): 113 to 137 s each on 16 vCPUs (AMD EPYC).", "r²SCAN optical spectrum in VASP, 4 runs (101 atoms): 352 to 427 s each on 16 vCPUs (AMD EPYC, Intel Xeon)."]}